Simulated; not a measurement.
{"formula": "La6RhIr2N", "space_group": "R3", "property": "Mössbauer parameters", "of": {"nucleus": "193Ir"}, "method": {"name": "r²SCAN", "program": "dft", "known_error": "These runs use's own PAW data, which differ from the ground state's."}, "notes": ["Spin–orbit coupling is left out, which can move the gradients at and beside Ir. In our tests it moved some heavy elements' by next to nothing, and Bi's in Bi₂Se₃ by over half."], "structure": {"cell": {"a": 7.054, "c": 19.491}, "sites": [["La", "9b", 0.0108, 0.7061, 0], ["La", "9b", 0.0348, 0.3473, 0.5055], ["Rh", "3a", 0, 0, 0.4129], ["Ir", "3a", 0, 0, 0.1026], ["Ir", "3a", 0, 0, 0.5917], ["N", "3a", 0, 0, 0.9091]], "relaxed_in": "r²SCAN", "starting_structure": "a calculated one from the Alexandria database"}, "values": {"sites": {"Ir1": {"isomer_shift_mm_per_s": 3.49, "quadrupole_splitting_mm_per_s": -1.03, "Vzz_1e21_V_per_m2": -6.67, "asymmetry": 0, "Vzz_axis": "along c"}, "Ir2": {"isomer_shift_mm_per_s": 3.25, "quadrupole_splitting_mm_per_s": -1.75, "Vzz_1e21_V_per_m2": -11.3, "asymmetry": 0, "Vzz_axis": "along c"}}, "mean_isomer_shift_mm_per_s": 3.37}, "ground_state": {"method": "r²SCAN", "program": "dft", "energy_above_hull_meV_per_atom": 98, "magnetic_order": "none"}, "notes_on_the_results": {"notes": ["The parameters are for atoms at rest. Velocities are for the γ ray of 73 keV. The splitting has the sign of eQVzz, for the ground level's tabulated quadrupole moment Q of +751 mb (Stone, IAEA, INDC(NDS)-0833, 2021). A site's number counts its element's sites in the structure's order.", "By Löwdin's projections in the DFT code, Ir1's d orbitals hold 8.13 electrons, and dxy + dx²−y² − (dxz + dyz)/2 − dz² is +0.02, with z along the axis of Vzz; Ir2's d orbitals hold 8.10 electrons, and dxy + dx²−y² − (dxz + dyz)/2 − dz² is 0.00, with z along the axis of Vzz. These counts move charge from anions to cations, so they compare only between sites with like neighbours, and to about 0.03 electron. A positive imbalance makes Vzz more positive, but uneven p orbitals, which aren't counted, often outweigh it.", "The isomer shift is against Ir metal, from the density at the nucleus by a straight line that is fitted to the measured shifts of 7 sites. So few sites make the known error itself unsure, and five of them are complex ions, which we calculated in salts of our own choice."]}, "run_times": {"this_property": ["r²SCAN single point with electric field gradients (10 atoms, 12×12×12 k-mesh): 4.7 min on 16 vCPUs (Intel Xeon).", "r²SCAN single point with electric field gradients on a coarser k-mesh as a check (10 atoms, 9×9×9 k-mesh): 3.3 min on 4 vCPUs (Intel Xeon).", "r²SCAN single point (10 atoms, 7×7×7 k-mesh): 37 s on 16 vCPUs (Intel Xeon).", "Together these used 98 vCPU-minutes."]}}